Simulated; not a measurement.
{"formula": "V2Pt9Zn", "space_group": "P4/mmm", "property": "altermagnetism and spin splitting", "method": {"name": "r²SCAN", "program": "dft", "known_error": "Its classing of a given order agreed with a second analysis for all 137 antiferromagnets in our tests, so it is as sure as the calculated order and structure."}, "notes": ["The values leave out spin–orbit coupling.", "The remaining notes are on the crystal's structure and ground state.", "r²SCAN can give a metal moments that are too large, or that the real one lacks, and can choose the wrong order."], "values": {"is_altermagnet": false, "largest_spin_moment_within_a_sphere_μB": 1.39}, "structure": {"cell": {"a": 3.888, "c": 11.707}, "sites": [["V", "2g", 0, 0, 0.3278], ["Pt", "1c", 0.5, 0.5, 0], ["Pt", "2e", 0, 0.5, 0.5], ["Pt", "2h", 0.5, 0.5, 0.3344], ["Pt", "4i", 0, 0.5, 0.17], ["Zn", "1a", 0, 0, 0]], "relaxed_in": "r²SCAN", "starting_structure": "a calculated one from the Alexandria database"}, "ground_state": {"method": "r²SCAN", "program": "dft", "energy_above_hull_meV_per_atom": 0, "magnetic_order": "antiferromagnetic"}, "notes_on_the_results": {"notes": ["In the calculated order, spins are parallel out to 3.89 Å, and opposed in all of the V–V pairs at 4.03 Å and in none at 5.50 Å. The real crystal's pattern can be another.", "It isn't an altermagnet, since an inversion takes one spin's atoms to the other's, which makes the two spins' bands the same at every k-point. None of the orders that were searched is one."]}}